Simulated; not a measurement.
{"series": "CH3CH(CH3)NC(CH3)N* → CH3C(CH3)NC(CH3)N* + H*, on the clean faces of conductors", "what_changes": "the face", "about": "These values are gathered from the members' own records, and the series may have further members that aren't given here. A pair of members is compared in the methods that have both. The methods disagree on it if two put it in opposite orders, each by more than any stated margin, and it's otherwise too close to tell if one is within that margin. Signs are counted likewise. A percentage is null where the mean size is within the margin. Agreement between methods doesn't show that they're right.", "quantities": [{"quantity": "the reaction's energy, in eV", "methods_and_checks": ["Plane-wave PAW DFT. rev-vdW-DF2 made the structures and vibrations, from starts that learned potentials proposed, and r²SCAN+rVV10, optB88-vdW and RPBE are single points on those structures. optB88-vdW is close kin to rev-vdW-DF2, so their agreement shows little, and RPBE has no dispersion, so it binds large fragments too weakly. A star marks what is adsorbed. Each fragment is alone in its cell on a clean face, where a film that grows is crowded and rough. Energies are electronic, with no zero-point energy unless they say so. Against 9 binding energies of H, O and small molecules on Ru, Rh and Ir, derived from measurements, the mean absolute error was 0.33 eV (29% of the mean size) in rev-vdW-DF2, 0.49 (43%) in r²SCAN+rVV10, 0.33 (29%) in optB88-vdW and 0.29 (25%) in RPBE. In rev-vdW-DF2, all of them were too strong. RPBE's error is mostly that of NH₃ and two alkanes, which it binds too weakly or not at all. In rev-vdW-DF2, 7 differences between them of over 0.2 eV (0.61 on average) were 25% off, and 100% had the right sign. So rev-vdW-DF2 missed our pass mark (0.2 eV and 25%, with differences under 50% off and 85% right in sign). Trends between faces are barely tested. No measured case had a halogen, a precursor or a large ligand, or was on Mo or a compound."], "members": [{"member": "CoSi(100)", "note": "CH3C(CH3)NC(CH3)N* has a moment, but r²SCAN+rVV10 would make the whole slab a magnet. So that method ran without spin, and its energy includes rev-vdW-DF2's change with spin, of -0.00 eV.", "rev-vdW-DF2": 0.45, "r²SCAN+rVV10": 0.54, "optB88-vdW": 0.48, "RPBE": 0.34}, {"member": "Cu(111)", "rev-vdW-DF2": 0.44, "r²SCAN+rVV10": 0.44, "optB88-vdW": 0.46, "RPBE": 0.26}, {"member": "NiAl(110)", "rev-vdW-DF2": 0.64, "r²SCAN+rVV10": 0.52, "optB88-vdW": 0.76, "RPBE": 0.81}], "agreement": {"margin": 0.05, "all methods but RPBE": {"on_each_member's_sign": {"agree": 3, "disagree": 0}, "on_each_pair's_order": {"agree": 1, "disagree": 0, "too_close_to_tell": 2}}, "all methods": {"on_each_member's_sign": {"agree": 3, "disagree": 0}, "on_each_pair's_order": {"agree": 1, "disagree": 0, "too_close_to_tell": 2}}, "r²SCAN+rVV10 against rev-vdW-DF2": {"on_each_member's_sign": {"agree": 3, "disagree": 0}, "on_each_pair's_order": {"agree": 1, "disagree": 0, "too_close_to_tell": 2}, "mean_difference": -0.01, "mean_absolute_difference_as_percent_of_the_mean_size": 13.7, "mean_absolute_difference_in_changes_between_members_as_percent_of_their_mean_size": 105.0}, "optB88-vdW against rev-vdW-DF2": {"on_each_member's_sign": {"agree": 3, "disagree": 0}, "on_each_pair's_order": {"agree": 2, "disagree": 0, "too_close_to_tell": 1}, "mean_difference": 0.0567, "mean_absolute_difference_as_percent_of_the_mean_size": 11.1, "mean_absolute_difference_in_changes_between_members_as_percent_of_their_mean_size": 50.0}, "RPBE against rev-vdW-DF2": {"on_each_member's_sign": {"agree": 3, "disagree": 0}, "on_each_pair's_order": {"agree": 2, "disagree": 0, "too_close_to_tell": 1}, "mean_difference": -0.04, "mean_absolute_difference_as_percent_of_the_mean_size": 30.1, "mean_absolute_difference_in_changes_between_members_as_percent_of_their_mean_size": 175.0}}}, {"quantity": "the barrier, as the rise from the reactants to the highest of them, the top and the products, in eV", "methods_and_checks": ["Plane-wave PAW DFT. rev-vdW-DF2 made the structures and vibrations, from starts that learned potentials proposed, and r²SCAN+rVV10, optB88-vdW and RPBE are single points on those structures. optB88-vdW is close kin to rev-vdW-DF2, so their agreement shows little, and RPBE has no dispersion, so it binds large fragments too weakly. A star marks what is adsorbed. Each fragment is alone in its cell on a clean face, where a film that grows is crowded and rough. Energies are electronic, with no zero-point energy unless they say so. Against 15 barriers of small molecules on Ru, Rh, Ir and NiAl, derived from measurements (three are those of functionals that match molecular beams, one of them RPBE), the mean absolute error was 0.41 eV (46% of the mean size) in rev-vdW-DF2, 0.50 (55%) in r²SCAN+rVV10, 0.35 (39%) in optB88-vdW and 0.16 (18%) in RPBE. On average rev-vdW-DF2 put the 7 from the gas 0.56 eV (77%) too low, the 5 splittings on the surface 0.29 eV (31%) too low and the 3 recombinations 0.28 eV (22%) too high. In rev-vdW-DF2, 29 differences between them of over 0.2 eV (0.87 on average) were 58% off, and 86% had the right sign. So rev-vdW-DF2 missed our pass mark (0.2 eV and 25%, with differences under 50% off and 85% right in sign). RPBE met it. Trends between faces are barely tested. No measured case had a halogen, a precursor or a large ligand, or was on Mo or a silicide."], "members": [{"member": "CoSi(100)", "note": "CH3C(CH3)NC(CH3)N* has a moment, but r²SCAN+rVV10 would make the whole slab a magnet. So that method ran without spin, and its energy includes rev-vdW-DF2's change with spin, of -0.00 eV. The top has a moment, but r²SCAN+rVV10 would make the whole slab a magnet. So that method ran without spin, and its energy includes rev-vdW-DF2's change with spin, of -0.00 eV.", "rev-vdW-DF2": 0.83, "r²SCAN+rVV10": 0.94, "optB88-vdW": 0.79, "RPBE": 0.54}, {"member": "Cu(111)", "rev-vdW-DF2": 0.98, "r²SCAN+rVV10": 1.02, "optB88-vdW": 1.02, "RPBE": 1.02}, {"member": "NiAl(110)", "rev-vdW-DF2": 1.01, "r²SCAN+rVV10": 0.98, "optB88-vdW": 1.11, "RPBE": 1.31}], "agreement": {"margin": 0.05, "all methods but RPBE": {"on_each_member's_sign": {"agree": 3, "disagree": 0}, "on_each_pair's_order": {"agree": 1, "disagree": 0, "too_close_to_tell": 2}}, "all methods": {"on_each_member's_sign": {"agree": 3, "disagree": 0}, "on_each_pair's_order": {"agree": 1, "disagree": 0, "too_close_to_tell": 2}}, "r²SCAN+rVV10 against rev-vdW-DF2": {"on_each_member's_sign": {"agree": 3, "disagree": 0}, "on_each_pair's_order": {"agree": 1, "disagree": 0, "too_close_to_tell": 2}, "mean_difference": 0.04, "mean_absolute_difference_as_percent_of_the_mean_size": 6.4, "mean_absolute_difference_in_changes_between_members_as_percent_of_their_mean_size": 77.8}, "optB88-vdW against rev-vdW-DF2": {"on_each_member's_sign": {"agree": 3, "disagree": 0}, "on_each_pair's_order": {"agree": 2, "disagree": 0, "too_close_to_tell": 1}, "mean_difference": 0.0333, "mean_absolute_difference_as_percent_of_the_mean_size": 6.4, "mean_absolute_difference_in_changes_between_members_as_percent_of_their_mean_size": 77.8}, "RPBE against rev-vdW-DF2": {"on_each_member's_sign": {"agree": 3, "disagree": 0}, "on_each_pair's_order": {"agree": 2, "disagree": 0, "too_close_to_tell": 1}, "mean_difference": 0.0167, "mean_absolute_difference_as_percent_of_the_mean_size": 22.3, "mean_absolute_difference_in_changes_between_members_as_percent_of_their_mean_size": 327.8}}}]}